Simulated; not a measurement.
{"formula": "Ru2O5", "space_group": "C2/c", "property": "electric field gradients and quadrupole couplings", "method": {"name": "r²SCAN", "program": "dft", "known_error": "In our tests on 74 crystals, none a known magnet or with a U, 83 quadrupole couplings lay typically 10% from the measured ones, but small ones can be far off, and in four salts with nearly degenerate d orbitals Fe's Mössbauer splittings were mostly 1.6 to 3 times too large."}, "notes": ["The gradients are for atoms at rest. Vzz is the tensor's principal value of largest size. A coupling is the size of eQVzz/h, for the isotope's tabulated quadrupole moment Q (Stone, IAEA, INDC(NDS)-0833, 2021). A site's number counts its element's sites in the structure's order.", "The gradients are those of the magnetic state, whose order, uneven filling of the orbitals or slight distortion can give a site a gradient or an asymmetry that the structure's symmetry forbids. Where it makes a site's atoms differ, the largest is given. An NQR line leaves out the hyperfine field of that order, which would split it.", "The remaining notes are on the crystal's structure and ground state.", "Without a U, r²SCAN can turn an insulating oxide or halide with moments into a metal.", "r²SCAN can give a metal moments that are too large, or that the real one lacks, and can choose the wrong order."], "caution": "Some of these results are doubtful; see the notes after them.", "values": {"sites": {"Ru": {"Vzz_1e21_V_per_m2": 2.84, "asymmetry": 0.84, "isotope": "101Ru", "quadrupole_coupling_size_MHz": 31.6, "highest_NQR_line_MHz": 8.57}, "O1": {"Vzz_1e21_V_per_m2": 6.73, "asymmetry": 0.25, "Vzz_axis": "at 27° to its shortest bond (to Ru)", "isotope": "17O", "quadrupole_coupling_size_MHz": 4.16, "highest_NQR_line_MHz": 1.23}, "O2": {"Vzz_1e21_V_per_m2": 6.16, "asymmetry": 0.54, "Vzz_axis": "at 21° to its shortest bond (to Ru)", "isotope": "17O", "quadrupole_coupling_size_MHz": 3.81, "highest_NQR_line_MHz": 1.09}, "O3": {"Vzz_1e21_V_per_m2": -8.24, "asymmetry": 0.5, "Vzz_axis": "at 82° to its shortest bond (to Ru)", "isotope": "17O", "quadrupole_coupling_size_MHz": 5.1, "highest_NQR_line_MHz": 1.46}}}, "structure": {"cell": {"a": 12.233, "b": 4.71, "c": 5.26, "beta": 102.38}, "sites": [["Ru", "8f", 0.1407, 0.2443, 0.2817], ["O", "4e", 0, 0.413, 0.25], ["O", "8f", 0.1019, 0.0674, 0.9633], ["O", "8f", 0.201, 0.4179, 0.6335]], "relaxed_in": "r²SCAN", "starting_structure": "a calculated one from the Alexandria database"}, "ground_state": {"method": "r²SCAN", "program": "dft", "energy_above_hull_meV_per_atom": 0, "magnetic_order": "antiferromagnetic"}, "notes_on_the_results": {"notes": ["By Löwdin's projections, O1's p orbital along the axis of Vzz holds 1.47 electrons, and the two across it 1.61 each on average; O2's p orbital along the axis of Vzz holds 1.48 electrons, and the two across it 1.61 each on average; O3's p orbital along the axis of Vzz holds 1.74 electrons, and the two across it 1.58 each on average. These counts move charge from anions to cations, so they compare only between sites with like neighbours, and to about 0.03 electron. In our tests an imbalance of under 0.2 electron followed the gradient poorly.", "At Ru, a coarser mesh of k-points may change the gradient by up to a quarter, or by 0.04 × 10²¹ V/m² where it is small.", "Where the asymmetry is near 1, Vzz's sign and axis say little.", "The remaining notes are on the crystal's structure and ground state.", "The ground state leaves out spin–orbit coupling, which is strong on Ru, and can change or remove the moments, and with them the order and any gap."]}, "run_times": {"this_property": ["r²SCAN single point with electric field gradients, 2 runs (14 atoms, spin-polarised): 2.0 min (672 k-points) and 3.1 min (1,452 k-points) on 16 vCPUs.", "r²SCAN single point (14 atoms, 672 k-points, spin-polarised): 97 s on 16 vCPUs (AMD EPYC).", "Together these used 1.8 vCPU-hours."]}}